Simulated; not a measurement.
{"formula": "C14H17Cl3CuN2O2", "space_group": "P-1", "property": "relaxed structure and formation energy", "method": {"name": "r²SCAN+rVV10", "program": "dft", "known_error": "On molecular and organic crystals with hydrogen in our tests, none with a Hubbard U, it put 14 formation energies 0.1 eV per atom below their measured enthalpies, and made volumes 5% too small, on average. Its competing phases and elements may have used any of our builds. Put on one zero, their energies agreed within 0.13 meV per atom in nine of ten, but about one magnetic run in fifty ended in another state."}, "notes": ["The hull is built from a list of measured and predicted phases of these elements, in the same method. Most of those were relaxed by a learned potential and then loosely by DFT, which in a few left the potential's cell as it was.", "In our tests the cohesive energies of 22 transition metals missed by 0.4 eV per atom on average, and a compound carries its elements' errors in proportion.", "The formation energy leaves out zero-point energy, which matters with so much hydrogen.", "The cohesive energy is relative to free atoms, and not to free molecules.", "An organic compound can lie far above the hull and still keep, since its bonds change only over high barriers.", "The groups are judged by their atoms' distances, and leave out bonds to metals.", "A label such as N1 counts that element's sites, in the structure's order.", "The formation energy is relative to N₂ molecules, H₂ molecules, fcc Cu, graphite, O₂ molecules and Cl₂ molecules.", "Our list of phases has no other structure of this formula, so none was compared.", "r²SCAN binds monovalent Cu in oxides too weakly against divalent Cu and the metal, by about 0.1 eV for each Cu atom in our test against measurement. So it makes Cu₂O unstable against CuO and Cu, though the real one is stable. r²SCAN binds monovalent Cu in halides too weakly against divalent Cu and the metal, by 0.3 to 0.5 eV for each Cu atom in our tests against measurement. So it makes the real CuCl, CuBr and CuI unstable, and halides with less Cu too stable.", "Without a U, the gap in r²SCAN+rVV10 of a compound with moments on an open d shell can be several times too narrow.", "r²SCAN+rVV10 can choose the wrong magnetic order, or give one to a crystal that really has none."], "caution": "Some of these results are doubtful; see the notes after them.", "structure": {"cell": {"a": 5.935, "b": 9.632, "c": 15.225, "alpha": 98.75, "beta": 93.95, "gamma": 104.8}, "sites": [["N", "2i", 0.0031, 0.3135, 0.232], ["N", "2i", 0.0929, 0.3317, 0.3201], ["H", "2i", 0.0753, 0.8918, 0.5473], ["H", "2i", 0.0436, 0.726, 0.9398], ["H", "2i", 0.0285, 0.9023, 0.8311], ["H", "2i", 0.097, 0.5501, 0.1159], ["H", "2i", 0.026, 0.8415, 0.4295], ["H", "2i", 0.0974, 0.3573, 0.8341], ["H", "2i", 0.1451, 0.4284, 0.9501], ["H", "2i", 0.2475, 0.9988, 0.4797], ["H", "2i", 0.2852, 0.7014, 1.0038], ["H", "2i", 0.3322, 0.823, 0.9268], ["H", "2i", 0.311, 0.7332, 0.3465], ["H", "2i", 0.3271, 0.2182, 0.282], ["H", "2i", 0.3901, 0.4017, 0.6483], ["H", "2i", 0.4096, 0.8455, 0.6317], ["H", "2i", 0.3881, 0.3125, 0.1436], ["H", "2i", 0.4451, 0.4338, 0.0667], ["H", "2i", 0.4868, 0.5023, 0.1832], ["Cu", "2i", 0.0368, 0.5492, 0.5986], ["C", "2i", 0.0452, 0.0191, 0.8372], ["C", "2i", 0.0863, 0.4479, 0.8847], ["C", "2i", 0.146, 0.6074, 0.7747], ["C", "2i", 0.161, 0.8868, 0.4862], ["C", "2i", 0.2236, 0.7186, 0.9382], ["C", "2i", 0.2408, 0.5932, 0.8668], ["C", "2i", 0.2635, 0.2762, 0.338], ["C", "2i", 0.3149, 0.3559, 0.5058], ["C", "2i", 0.3349, 0.7991, 0.4892], ["C", "2i", 0.3743, 0.284, 0.4256], ["C", "2i", 0.3967, 0.7279, 0.411], ["C", "2i", 0.4339, 0.3477, 0.5869], ["C", "2i", 0.4492, 0.7896, 0.5694], ["C", "2i", 0.4953, 0.5857, 0.8678], ["O", "2i", 0.1493, 0.4275, 0.5053], ["O", "2i", 0.2017, 0.5309, 0.7066], ["Cl", "2i", 0.1653, 0.0749, 0.7401], ["Cl", "2i", 0.2383, 0.9532, 0.1574], ["Cl", "2i", 0.2354, 0.1121, 0.9346]], "relaxed_in": "r²SCAN+rVV10", "before_relaxation": {"source": "a measured one from the Crystallography Open Database", "space_group": "P-1", "cell": {"a": 5.979, "b": 9.935, "c": 15.379, "alpha": 98.85, "beta": 94.93, "gamma": 103.34}, "sites": [["N", "2i", 0.0061, 0.3131, 0.2341], ["N", "2i", 0.0961, 0.332, 0.3241], ["H", "2i", 0.0356, 0.8468, 0.5087], ["H", "2i", 0.0381, 0.7033, 0.9372], ["H", "2i", 0.0456, 0.9154, 0.8288], ["H", "2i", 0.0608, 0.5524, 0.1241], ["H", "2i", 0.1012, 0.8749, 0.4132], ["H", "2i", 0.1318, 0.3771, 0.8356], ["H", "2i", 0.1591, 0.4381, 0.9396], ["H", "2i", 0.2354, 0.9811, 0.5009], ["H", "2i", 0.2711, 0.6979, 0.9946], ["H", "2i", 0.2806, 0.8036, 0.9255], ["H", "2i", 0.3167, 0.7208, 0.3483], ["H", "2i", 0.3226, 0.225, 0.297], ["H", "2i", 0.3988, 0.4036, 0.6436], ["H", "2i", 0.4093, 0.8344, 0.6146], ["H", "2i", 0.4209, 0.3091, 0.1488], ["H", "2i", 0.4405, 0.4037, 0.0731], ["H", "2i", 0.4817, 0.4769, 0.1754], ["Cu", "2i", 0.0351, 0.5485, 0.5974], ["C", "2i", 0.0631, 0.0188, 0.8324], ["C", "2i", 0.105, 0.4515, 0.8803], ["C", "2i", 0.1462, 0.6075, 0.7724], ["C", "2i", 0.1625, 0.8824, 0.4755], ["C", "2i", 0.2043, 0.7106, 0.9369], ["C", "2i", 0.2403, 0.5969, 0.864], ["C", "2i", 0.2662, 0.2759, 0.344], ["C", "2i", 0.3181, 0.3585, 0.5099], ["C", "2i", 0.3421, 0.7958, 0.481], ["C", "2i", 0.3721, 0.2864, 0.4319], ["C", "2i", 0.3964, 0.7206, 0.4044], ["C", "2i", 0.4346, 0.3544, 0.5907], ["C", "2i", 0.4516, 0.7887, 0.5619], ["C", "2i", 0.497, 0.6023, 0.8669], ["O", "2i", 0.1479, 0.4294, 0.5055], ["O", "2i", 0.1948, 0.5323, 0.7066], ["Cl", "2i", 0.1928, 0.0699, 0.7402], ["Cl", "2i", 0.2146, 0.9479, 0.169], ["Cl", "2i", 0.2392, 0.106, 0.9302]]}}, "values": {"formation_energy_eV_per_atom": -0.18, "energy_above_hull_meV_per_atom": 278, "cohesive_energy_eV_per_atom": 4.57, "band_gap_eV": 1.38, "gap_is_direct": true, "least_direct_gap_eV": 1.38, "density_g_per_cm3": 1.67, "volume_Å3_per_atom": 10.59, "magnetic_order": "antiferromagnetic", "kind_of_order_is_decided_in_this_method": true, "net_moment_μB_per_formula_unit": 0.0, "covalent_groups_of_non_metals_per_formula_unit": {"C13H16N2O2": 1, "CHCl3": 1}, "dimensions_of_bonding": 0, "is_polar": false, "nearest_neighbours_Å": {"H–C": 1.08, "C–O": 1.29, "N–C": 1.29, "C–C": 1.38, "C–Cl": 1.77, "N–Cu": 1.9}, "neighbours": {"N1": "1 C at 1.31 Å and 1 N at 1.38 Å (C–N–N 110°)", "N2": "1 C at 1.29 Å, 1 N at 1.38 Å (C–N–N 118°) and 1 Cu at 1.90 Å", "H1, H2, H3, H4, H5, H6, H7, H8, H9, H10, H11, H12, H13, H14, H15, H16 and H17": "1 C at 1.08 to 1.09 Å", "Cu": "1 N at 1.90 Å and 3 O (1 at 1.91, 1 at 1.94 and 1 at 1.96 Å) [CuNO₃ square, angles 81 to 104°]", "C1": "1 H at 1.09 Å and 3 Cl (1 at 1.77 and 2 at 1.78 Å)", "C2, C4, C5 and C14": "3 H at 1.09 Å and 1 C at 1.49 to 1.54 Å", "C3": "1 O at 1.29 Å, 1 N at 1.31 Å (O–C–N 123°) and 1 C at 1.51 Å", "C6": "4 C (1 at 1.51, 2 at 1.53 and 1 at 1.54 Å)", "C7": "1 H at 1.09 Å, 1 N at 1.29 Å and 1 C at 1.43 Å (N–C–C 125°)", "C8": "1 O at 1.34 Å and 2 C at 1.40 and 1.42 Å", "C9 and C10": "3 C at 1.38 to 1.49 Å", "C11, C12 and C13": "1 H at 1.08 to 1.09 Å and 2 C at 1.38 to 1.41 Å (C–C–C 121 to 123°)", "O1": "1 C at 1.34 Å and 2 Cu at 1.94 and 1.96 Å", "O2": "1 C at 1.29 Å and 1 Cu at 1.91 Å (C–O–Cu 111°)", "Cl1, Cl2 and Cl3": "1 C at 1.77 to 1.78 Å"}, "shortest_distances_of_other_pairs_Å": {"Cu–Cu": 2.97}, "lowest_mixture_of_other_formulas": [{"formula": "C", "share_of_atoms": 0.331}, {"formula": "NH4Cl", "space_group": "P-43m", "share_of_atoms": 0.308, "formation_energy_eV_per_atom": -0.706, "structure_is_from": "the Materials Project"}, {"formula": "(H3O)Cl·2H2O", "space_group": "Cc", "share_of_atoms": 0.188, "formation_energy_eV_per_atom": -1.036, "structure_is_from": "the Materials Project"}, {"formula": "CH4", "space_group": "I-43m", "share_of_atoms": 0.139, "formation_energy_eV_per_atom": -0.258, "structure_is_from": "the Materials Project"}, {"formula": "Cu", "share_of_atoms": 0.019}, {"formula": "Cu3Cl4", "space_group": "I-42m", "share_of_atoms": 0.015, "formation_energy_eV_per_atom": -0.725, "structure_is_from": "OQMD"}], "energy_above_that_mixture_meV_per_atom": 278}, "measured": ["Measured at 150 K: a = 5.979 Å, b = 9.935 Å, c = 15.379 Å, α = 98.85°, β = 94.93° and γ = 103.34° (Gordon et al., Chemical communications (Cambridge, England), 2008; COD 7103402). The relaxed volume is 5.2% smaller. In the measured cell, the relaxed fractional coordinates put every atom but H within 0.25 Å of its measured place, and every H within 0.68 Å. A measured place of H is often rough, above all where it was found with X-rays, which hardly see H and put it too near the atom that it is bonded to. One C atom's nearest O in the measured crystal lies at 1.26 Å, and in the relaxed one those two lie 1.29 Å apart. Either the calculation or the measurement may be at fault, since published coordinates are often much less sure than the cell."], "notes_on_the_results": {"notes": ["DFT reaches this structure both by itself and after a learned potential has taken the relaxation's first steps. No distortion of lower symmetry was looked for, except any that an order of spins or orbitals brings, so the crystal may be unstable against one.", "Some of its opposed spins lie within one molecule or ion, so they may only be paired there, with no long-range order.", "Its volume ends 5% smaller than in the measured structure from which it began. The calculation leaves out thermal and zero-point expansion.", "Through its 1 N and 3 O, Cu shares an edge with 1 Cu. That count leaves out C and Cl.", "The strongest bonds, judged by their lengths, form separate Cu₂C₂₆O₄N₄H₃₂ and CHCl₃ groups, and the shortest contact between those is N–H at 2.11 Å. Between atoms other than H it is Cu–C at 3.02 Å.", "The band gap is direct, at the zone-boundary point k = (0, 0.5, 0). The valence bands are as high at the zone-boundary point k = (0, 0.5, −0.5), to within 0.01 eV. Here k is in the reciprocal axes of the conventional cell."]}, "run_times": {"relaxation_and_ground_state": ["The learned potential PET-MAD, first guess at the structure, which DFT may not use (78 atoms): 47 s on 4 vCPUs (Intel Xeon).", "r²SCAN+rVV10 single point, 23 runs: from 12 s (78 atoms, 12 k-points, spin-polarised, light settings) to 41 s (156 atoms, 6 k-points, spin-polarised, light settings) on 16 vCPUs, summing to 9.3 min.", "r²SCAN+rVV10 relaxation, 6 runs (78 atoms, spin-polarised): from 45 s (12 k-points, 2 steps) to 2.6 min (56 k-points, 2 steps) on 16 vCPUs, summing to 9.2 min.", "r²SCAN+rVV10 single point with band energies, 2 runs (78 atoms, 56 k-points, spin-polarised): 2.1 min (bands at 22 k-points) and 4.8 min (bands at 60 k-points) on 16 vCPUs (Intel Xeon).", "Together these used 6.8 vCPU-hours."]}}